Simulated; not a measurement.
{"formula": "BaSrNi4Ge2", "space_group": "P-6m2", "property": "optical response and colour of a metal", "method": {"name": "r²SCAN", "program": "dft", "known_error": "In our tests on 21 metals, its reflectance near 633 nm missed the measured one by 4 percentage points in the median, but by 19 to 28 in copper, TiN and AuAl₂, and in an earlier test by 38 in VN."}, "notes": ["The spectrum is that of independent particles, without local fields or spin–orbit coupling. The free electrons' damping isn't calculated, but taken as 0.1 eV. The transitions between bands are smeared by 0.1 eV, and their lifetimes, which would smooth peaks and dips, are left out.", "A reflectance is a flat surface's at normal incidence, and the colour is that of its mirror reflection in daylight. They and ε are means over polarisations. The film is free-standing and has that mean ε, and the sunlight is AM1.5G. The sphere is far smaller than the wavelength, and a value for a range is a mean over photon energy. The dip is the lowest clear local minimum from 390 to 750 nm, and its place is only rough.", "The lowest plasmon is taken as the first energy at which ε₁ rises through zero with an ε₂ under 2, or under 5 if that zero is sharp. The strongest peak of energy loss can lie far higher. Over 8 eV ε₁ often grazes zero, so the plasmon can be many eV wide, and another zero could have counted. Its energy hasn't been tested against measurement."], "values": {"unscreened_plasma_energy_of_free_electrons_eV": 5.01, "least_unscreened_plasma_energy_over_polarisations_eV": 0.72, "polarisation_of_plasmon_and_onset": "across c", "lowest_plasmon_eV": 11.59, "interband_onset_eV": null, "reflectance_percent": {"450 nm": 46, "550 nm": 44, "633 nm": 45, "650 nm": 48}, "permittivity_at_633_nm": {"ε1": -0.28, "ε2": 9.5}, "dip_in_reflectance": {"wavelength_nm": 600, "reflectance_percent": 42}, "interband_ε2": {"0.5 eV": 5.7, "0.75 eV": 7.6, "1 eV": 9.3, "1.25 eV": 13, "1.5 eV": 13, "2 eV": 9.4, "3 eV": 6.6, "5 eV": 5.0}, "plasmonic_quality_−ε1/ε2_at_633_nm": 0.03, "colour_CIELAB": {"L*": 73, "a*": -1, "b*": -2, "C*": 2}, "sunlight_absorbed_by_an_opaque_piece_percent": 45, "daylight_through_a_10_nm_film_percent": 38, "width_of_hyperbolic_range_eV": 0.86, "absorption_of_a_small_sphere_in_water_um2_per_um3": {"400 to 700 nm": 27, "700 to 1350 nm": 7.1}, "mean_interband_ε2_from_800_to_2500_nm": 10}, "structure": {"cell": {"a": 4.112, "c": 10.798}, "sites": [["Ba", "1a", 0, 0, 0], ["Sr", "1d", "1/3", "2/3", 0.5], ["Ni", "2g", 0, 0, 0.2881], ["Ni", "2h", "1/3", "2/3", 0.2267], ["Ge", "2i", "2/3", "1/3", 0.2587]], "relaxed_in": "r²SCAN", "starting_structure": "a calculated one from the Open Quantum Materials Database"}, "ground_state": {"method": "r²SCAN", "program": "dft", "energy_above_hull_meV_per_atom": 21, "magnetic_order": "none"}, "notes_on_the_results": {"notes": ["The free electrons' plasma energy is 5.01 eV (6.1 across c and 0.7 along c). The plasmon is given for light polarised across c, where the crystal conducts best. That polarisation's ε₁ first rises through zero at 3.63 eV, but with an ε₂ of 4.5 that is too damped to count as a plasmon. With such a loss a zero counts only if its width is under a fifth of its energy, and this one's width is 1.82 eV. The lowest zero that is sharp, or has little loss, is the plasmon at 11.59 eV.", "Up to 8 eV, the mean ε₂ of the transitions between bands has local peaks of 13 at 1.4 eV and 5.9 at 7.3 eV. For light polarised across c, the ε₂ of the transitions between bands is already over 1 at 0.3 eV, the lowest energy that is looked at, so no onset is given. A clear window, in which it stays under 1 just above the plasmon, is looked for only where the plasmon lies under 5 eV.", "At 633 nm, by axis, ε is −2.4 + 7.8i across c and 3.9 + 13i along c. Depending on the polarisation, it reflects 46% across c and 42% along c, a contrast of 4 points.", "Between 0.5 and 5 eV, a small sphere of it in water absorbs with its most prominent peak at 3.44 eV, where its cross-section for each volume is 53 μm² per μm³ and ε is −1.1 + 4.9i for the polarisation that absorbs most. The sphere's plasmon needs ε₁ near −3.5 and a small ε₂.", "From 0.45 eV to 1.31 eV the crystal is hyperbolic: ε₁ is negative for one polarisation and positive for another, and in both larger in size than ε₂. The loss matters least at 0.52 eV, where ε is −121 + 33i across c and 10 + 2.7i along c. Its lower end is set by the positive ε₁, and just beyond it ε is 3.3 + 4.1i along c. Its upper end is set by the positive ε₁, and just beyond it ε is 17 + 18i along c."]}, "run_times": {"this_property": ["r²SCAN single point with independent-particle optics (8 atoms, 484 k-points, 138 bands, k·p interpolation between the k-points): 2.5 min on 4 vCPUs (AMD EPYC)."]}}